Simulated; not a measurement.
{"formula": "Ta2O2(SO4)3", "space_group": "Pna2_1", "property": "electric field gradients and quadrupole couplings", "method": {"name": "r²SCAN", "program": "dft", "known_error": "In our tests on 74 crystals, 83 quadrupole couplings of various elements lay typically 10% from the measured ones, and within 25% four times in five, though small ones can be far off."}, "notes": ["The gradients are for atoms at rest. Vzz is the tensor's principal value of largest size. A coupling is the size of eQVzz/h, for the isotope's tabulated quadrupole moment Q (Stone, IAEA, INDC(NDS)-0833, 2021). A site's number counts its element's sites in the structure's order.", "Spin–orbit coupling is left out, which can move the gradients at and beside Ta. In our tests it moved some heavy elements' by next to nothing, and Bi's in Bi₂Se₃ by over half.", "The remaining notes are on the crystal's structure and ground state.", "In a wide-gap oxide of Ti, V, Nb, Ta, Mo or W, the gap in r²SCAN is typically 0 to 15% below the measured edge of absorption, by our tests."], "caution": "Some of these results are doubtful; see the notes after them.", "structure": {"cell": {"a": 9.911, "b": 11.848, "c": 8.634}, "sites": [["Ta", "4a", 0.0642, 0.1243, 0], ["Ta", "4a", 0.1193, 0.6202, 0.0496], ["S", "4a", 0.0539, 0.1397, 0.4344], ["S", "4a", 0.1673, 0.497, 0.6573], ["S", "4a", 0.2408, 0.3556, 0.1109], ["O", "4a", 0.007, 0.0381, 0.5191], ["O", "4a", 0.0394, 0.7664, 0.9705], ["O", "4a", 0.0532, 0.4624, 0.5474], ["O", "4a", 0.057, 0.1182, 0.2702], ["O", "4a", 0.0697, 0.1303, 0.8033], ["O", "4a", 0.113, 0.5752, 0.7722], ["O", "4a", 0.1224, 0.6486, 0.2424], ["O", "4a", 0.1282, 0.8212, 0.5386], ["O", "4a", 0.1354, 0.2814, 0.0412], ["O", "4a", 0.1875, 0.1733, 0.4938], ["O", "4a", 0.2124, 0.4696, 0.0463], ["O", "4a", 0.237, 0.4006, 0.7143], ["O", "4a", 0.2418, 0.3525, 0.2752], ["O", "4a", 0.2458, 0.0642, 0.0452]], "relaxed_in": "r²SCAN", "starting_structure": "a guess, made by putting other elements into another crystal's structure, and relaxing or resizing it with learned potentials"}, "values": {"sites": {"Ta1": {"Vzz_1e21_V_per_m2": 16.8, "asymmetry": 0.97, "isotope": "181Ta", "quadrupole_coupling_size_MHz": 1288, "highest_NQR_line_MHz": 248}, "Ta2": {"Vzz_1e21_V_per_m2": -10.4, "asymmetry": 0.38, "isotope": "181Ta", "quadrupole_coupling_size_MHz": 799, "highest_NQR_line_MHz": 169}, "S1": {"Vzz_1e21_V_per_m2": -2.11, "asymmetry": 0.33, "isotope": "33S", "quadrupole_coupling_size_MHz": 3.54, "highest_NQR_line_MHz": 1.8}, "S2": {"Vzz_1e21_V_per_m2": -5.6, "asymmetry": 0.33, "isotope": "33S", "quadrupole_coupling_size_MHz": 9.4, "highest_NQR_line_MHz": 4.78}, "S3": {"Vzz_1e21_V_per_m2": -4.78, "asymmetry": 0.06, "isotope": "33S", "quadrupole_coupling_size_MHz": 8.03, "highest_NQR_line_MHz": 4.02}, "O1": {"Vzz_1e21_V_per_m2": 15.2, "asymmetry": 0.11, "Vzz_axis": "towards a neighbouring S", "isotope": "17O", "quadrupole_coupling_size_MHz": 9.4, "highest_NQR_line_MHz": 2.81}, "O2": {"Vzz_1e21_V_per_m2": 15.4, "asymmetry": 0.14, "Vzz_axis": "towards a neighbouring S", "isotope": "17O", "quadrupole_coupling_size_MHz": 9.53, "highest_NQR_line_MHz": 2.85}, "O3": {"Vzz_1e21_V_per_m2": 14.5, "asymmetry": 0.07, "Vzz_axis": "towards a neighbouring S", "isotope": "17O", "quadrupole_coupling_size_MHz": 8.98, "highest_NQR_line_MHz": 2.69}, "O4": {"Vzz_1e21_V_per_m2": 14.0, "asymmetry": 0.02, "Vzz_axis": "towards a neighbouring S", "isotope": "17O", "quadrupole_coupling_size_MHz": 8.64, "highest_NQR_line_MHz": 2.59}, "O5": {"Vzz_1e21_V_per_m2": -5.39, "asymmetry": 0.33, "Vzz_axis": "along c (towards a neighbouring Ta)", "isotope": "17O", "quadrupole_coupling_size_MHz": 3.33, "highest_NQR_line_MHz": 0.979}, "O6": {"Vzz_1e21_V_per_m2": 13.9, "asymmetry": 0.07, "Vzz_axis": "towards a neighbouring S", "isotope": "17O", "quadrupole_coupling_size_MHz": 8.61, "highest_NQR_line_MHz": 2.58}, "O7": {"Vzz_1e21_V_per_m2": -5.52, "asymmetry": 0.04, "Vzz_axis": "towards a neighbouring Ta", "isotope": "17O", "quadrupole_coupling_size_MHz": 3.42, "highest_NQR_line_MHz": 1.02}, "O8": {"Vzz_1e21_V_per_m2": 14.8, "asymmetry": 0.28, "Vzz_axis": "towards a neighbouring S", "isotope": "17O", "quadrupole_coupling_size_MHz": 9.17, "highest_NQR_line_MHz": 2.71}, "O9": {"Vzz_1e21_V_per_m2": 15.0, "asymmetry": 0.24, "Vzz_axis": "towards a neighbouring S", "isotope": "17O", "quadrupole_coupling_size_MHz": 9.27, "highest_NQR_line_MHz": 2.75}, "O10": {"Vzz_1e21_V_per_m2": 15.0, "asymmetry": 0.17, "Vzz_axis": "towards a neighbouring S", "isotope": "17O", "quadrupole_coupling_size_MHz": 9.29, "highest_NQR_line_MHz": 2.77}, "O11": {"Vzz_1e21_V_per_m2": 15.1, "asymmetry": 0.13, "Vzz_axis": "towards a neighbouring S", "isotope": "17O", "quadrupole_coupling_size_MHz": 9.33, "highest_NQR_line_MHz": 2.79}, "O12": {"Vzz_1e21_V_per_m2": 11.9, "asymmetry": 0.11, "Vzz_axis": "towards a neighbouring S", "isotope": "17O", "quadrupole_coupling_size_MHz": 7.35, "highest_NQR_line_MHz": 2.2}, "O13": {"Vzz_1e21_V_per_m2": 11.8, "asymmetry": 0.03, "Vzz_axis": "along c (towards a neighbouring S)", "isotope": "17O", "quadrupole_coupling_size_MHz": 7.31, "highest_NQR_line_MHz": 2.19}, "O14": {"Vzz_1e21_V_per_m2": 14.6, "asymmetry": 0.1, "Vzz_axis": "towards a neighbouring S", "isotope": "17O", "quadrupole_coupling_size_MHz": 9.05, "highest_NQR_line_MHz": 2.71}}}, "ground_state": {"method": "r²SCAN", "program": "dft", "energy_above_hull_meV_per_atom": 0, "magnetic_order": "none"}, "notes_on_the_results": {"notes": ["By Löwdin's projections, O1's p orbital along the axis of Vzz holds 1.44 electrons, and the two across it 1.78 each on average; O11's p orbital along the axis of Vzz holds 1.44 electrons, and the two across it 1.79 each on average; O2's p orbital along the axis of Vzz holds 1.44 electrons, and the two across it 1.78 each on average. These counts move charge from anions to cations, so they compare only between sites with like neighbours, and to about 0.03 electron. In our tests such counts followed large changes of a gradient, but not always those of about 10%.", "Where the asymmetry is near 1, Vzz's sign and axis say little."]}, "run_times": {"this_property": ["r²SCAN single point with electric field gradients (76 atoms, 54 k-points): 85 s on 16 vCPUs (Intel Xeon).", "r²SCAN single point (76 atoms, 54 k-points): 3.1 min on 16 vCPUs (Intel Xeon).", "Together these used 72 vCPU-minutes."]}}